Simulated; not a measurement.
{"material": "Fd-3m PrPt₂(100) on C2/m Ni₃Sn₄(001)", "family": "joints between two conductors", "design": {"substrate": "Ni3Sn4", "film": "PrPt2", "fit": 1}, "method": "One abrupt interface between two stoichiometric slabs in vacuum, at 0 K, with the film strained to the substrate. Indices are on the axes of each space group's standard setting. Each crystal was relaxed beforehand in r²SCAN+rVV10 in VASP. The learned potential PET-MAD ranked its faces and endings, and with D3 chose the arrangement, and but for magnetic metals and some other magnets set the film's thinning and inner displacements and each slab's far face, which DFT holds as they are. r²SCAN+rVV10 in our DFT code (PAW, 480 eV, dipole correction) relaxed up to 6 Å on each side of the interface, and the same atoms of each slab alone, for up to three pairs of endings. The values are those of the pair with the highest work of separation less the cost of its two cuts, which is the potential's less what the bare slabs gain in DFT.", "check_against_measurements": {"summary": "The works were compared with published values for 30 pairs. The 6 pairs of solid elements, whose values rest on estimated surface energies, were 0.27 J/m² off (root mean square), but the 24 of a metal on a carbide, nitride or boride, mostly measured as liquid drops and then raised by 28% (the median by which the solid metals' calculated surface energies exceed their liquids' measured surface tensions), were 1.3 J/m² too high on average, and their differences hardly beat predicting none (1.15 against 1.26 J/m²). The work functions of 41 faces, nearly all of elements, were 0.31 eV off, and 0.11 eV too low on average. Works between other compounds, and the distance, are unchecked. About a fifth of the library was added after this comparison: most of its magnets, ordered alloys and semimetals, every crystal of over 24 atoms, and those with Pr, Nd or a noble gas.", "properties": {"work of separation": {"bar": "missed, with an error in a change of 1.18 J/m², against a bar of 0.45 and 1.44 for predicting no change", "least_change_taken_as_resolved": "1.45 J/m²"}, "contact potential": {"bar": "missed, with an error in a change of 0.41 eV, against a bar of 0.30 and 0.82 for predicting no change", "least_change_taken_as_resolved": "0.45 eV"}}}, "warnings": ["The 4f electrons of Pr are held in the core, as for a trivalent atom, by pslibrary's PAW files with an added f projector that was set by agreement with VASP.", "Nothing tests how far the two crystals would react in time, or whether this interface could be grown. Other faces, endings or oxygen contents can give very different values."], "substrate": {"formula": "Ni3Sn4", "space_group": "C2/m", "lattice_lengths_A": [12.135, 4.041, 5.201], "face": "(001)", "cells_in_the_ending": 1, "outer_planes_before_relaxing": "NiSn, Sn at 0.7 Å, Ni at 1.7 Å, Sn at 2.6 Å", "on_the_relaxed_bare_face": "each element's outermost atom lies at a depth of 0.0 Å for Sn and 0.1 Å for Ni", "bare_work_function_eV": 4.42}, "film": {"formula": "PrPt2", "space_group": "Fd-3m", "lattice_lengths_A": [7.769, 7.769, 7.769], "face": "(100)", "cells_in_the_ending": 1, "outer_planes_before_relaxing": "Pt₂, Pr at 1.0 Å, Pt₂ at 1.9 Å, Pr at 2.9 Å", "on_the_relaxed_bare_face": "each element's outermost atom lies at a depth of 0.0 Å for Pt and 0.6 Å for Pr", "note": "The lattice lengths are the unstrained crystal's, and the bare levels the strained film's.", "bare_work_function_eV": 4.25}, "fit": "3 cells of PrPt₂(100) on 4 of Ni₃Sn₄(001), with [001] along [010], in 98.1 Å² and 138 atoms; the film is strained by +4.1% and +4.0% in the plane and −5.2% along its normal", "values": {"work_of_separation_J_per_m2": 2.67, "shortest_distance_across_A": 2.58, "contact_potential_eV": -0.17}, "standard_errors": {}, "definitions": {"work_of_separation_J_per_m2": "The energy to part the interface into two relaxed slabs, with the film still strained.", "shortest_distance_across_A": "The shortest distance between an atom of the substrate and one of the film.", "contact_potential_eV": "The film's work function less the substrate's, on the bare faces that join."}, "search": ["the learned potential PET-MAD, with D3's dispersion, relaxed 32 placings of 3 pairs of endings, and has a work of separation of 2.62 J/m² for this one", "Ni₃Sn₄ ends, before relaxing and in one cell of its face, in NiSn, Sn at 0.7 Å, Ni at 1.7 Å, Sn at 2.6 Å", "PrPt₂ ends, before relaxing and in one cell of its face, in Pt₂, Pr at 1.0 Å, Pt₂ at 1.9 Å, Pr at 2.9 Å", "the potential has no spin, and was given La in place of Pr"], "other_endings": ["in the same DFT with PrPt₂ ending in Pt, Pr at 1.0 Å, Pt₂ at 1.9 Å, Pr at 2.9 Å (the cut goes through a plane of Pt₂, and leaves it partly filled, with Pt), which ranks 0.38 J/m² behind: contact potential −0.67 eV and work of separation 2.35 J/m², with a bare work function of 3.75 eV for PrPt₂ and Pt–Ni nearest across (its joined cell's furthest atom, of Sn, moved 0.50 Å)", "in the same DFT with PrPt₂ ending in Pr, Pt₂ at 1.0 Å, Pr at 1.9 Å, Pt₂ at 2.9 Å, which ranks 0.61 J/m² behind: contact potential −1.70 eV and work of separation 1.99 J/m², with a bare work function of 2.71 eV for PrPt₂ and Pt–Ni nearest across (its joined cell's furthest atom, of Pr, moved 2.87 Å; less sure, for a rearranged joined cell and a rearranged bare slab)"], "bonding": "shortest distance across 2.58 Å (Pt–Ni, the film's atom first); contacts within 1.17 times their covalent radii and 0.7 Å of both atoms' shortest: Pt–Ni 8.2 per nm² at 2.58–2.76 Å, Pt–Sn 16.3 per nm² at 2.67–3.21 Å, Pr–Ni 2.0 per nm² at 2.87–2.94 Å, Pr–Sn 4.1 per nm² at 3.10–3.39 Å", "structure": {"cell_A": [[8.081, 0.0, 0.0], [-4.041, 12.135, 0.0], [0.0, 0.0, 38.4]], "symbols": "Ni Sn Sn Ni Sn Sn Ni Ni Sn Sn Ni Sn Sn Ni Ni Sn Sn Ni Sn Sn Ni Ni Sn Sn Ni Sn Sn Ni Ni Sn Sn Ni Sn Sn Ni Ni Sn Sn Ni Sn Sn Ni Ni Sn Sn Ni Sn Sn Ni Ni Sn Sn Ni Sn Sn Ni Ni Sn Sn Ni Sn Sn Ni Ni Sn Sn Ni Sn Sn Ni Ni Sn Sn Ni Sn Sn Ni Ni Sn Sn Ni Sn Sn Ni Pr Pt Pt Pr Pt Pt Pr Pt Pt Pr Pt Pt Pr Pt Pt Pr Pt Pt Pr Pt Pt Pr Pt Pt Pr Pt Pt Pr Pt Pt Pr Pt Pt Pr Pt Pt Pr Pt Pt Pr Pt Pt Pr Pt Pt Pr Pt Pt Pr Pt Pt Pr Pt Pt", "substrate_atoms": 84, "positions_from_the_learned_potential_A": [[-0.0, 0.56, 6.81], [2.02, 2.15, 6.72], [-0.0, 5.04, 7.18], [-0.0, 2.74, 8.23], [0.0, 0.36, 9.26], [2.02, 3.19, 9.78], [0.0, 4.87, 9.95], [2.02, 5.28, 11.58], [2.02, 0.92, 11.7], [0.0, 3.71, 12.33], [0.0, 1.36, 13.27], [2.02, 5.09, 14.21], [2.02, 1.81, 14.84], [0.0, 3.52, 14.96], [2.03, 3.91, 16.59], [-0.03, 5.59, 16.68], [0.01, 2.34, 17.28], [-3.96, 12.1, 18.23], [2.08, 3.76, 19.25], [2.08, 0.51, 19.97], [0.07, 2.18, 19.77], [-2.02, 6.63, 6.81], [-0.0, 8.22, 6.72], [-2.02, 11.11, 7.18], [-2.02, 8.8, 8.23], [-2.02, 6.43, 9.26], [-0.0, 9.26, 9.78], [-2.02, 10.94, 9.95], [-0.0, 11.34, 11.58], [0.0, 6.98, 11.7], [-2.02, 9.78, 12.33], [-2.02, 7.43, 13.27], [0.0, 11.15, 14.21], [-0.0, 7.88, 14.84], [-2.02, 9.58, 14.96], [-0.0, 9.98, 16.62], [-1.99, 11.66, 16.73], [-2.06, 8.44, 17.29], [6.05, 6.06, 18.23], [-0.07, 9.79, 19.28], [-0.06, 6.38, 19.81], [-2.09, 8.13, 19.79], [4.04, 0.56, 6.81], [6.06, 2.15, 6.72], [4.04, 5.04, 7.18], [4.04, 2.74, 8.23], [4.04, 0.36, 9.26], [6.06, 3.19, 9.78], [4.04, 4.87, 9.95], [6.06, 5.28, 11.58], [6.06, 0.92, 11.7], [4.04, 3.71, 12.33], [4.04, 1.36, 13.27], [6.06, 5.09, 14.21], [6.06, 1.81, 14.84], [4.04, 3.52, 14.96], [6.05, 3.9, 16.62], [4.03, 5.59, 16.68], [4.05, 2.35, 17.32], [-0.01, 12.13, 18.33], [6.11, 3.82, 19.38], [6.13, 0.56, 19.55], [4.05, 2.11, 19.87], [2.02, 6.63, 6.81], [4.04, 8.22, 6.72], [2.02, 11.11, 7.18], [2.02, 8.8, 8.23], [2.02, 6.43, 9.26], [4.04, 9.26, 9.78], [2.02, 10.94, 9.95], [4.04, 11.34, 11.58], [4.04, 6.98, 11.7], [2.02, 9.78, 12.33], [2.02, 7.43, 13.27], [4.04, 11.15, 14.21], [4.04, 7.88, 14.84], [2.02, 9.58, 14.96], [4.05, 9.99, 16.62], [2.03, 11.64, 16.68], [2.03, 8.45, 17.34], [1.95, 6.08, 18.18], [3.97, 9.84, 19.52], [3.95, 6.46, 19.63], [2.0, 8.24, 19.86], [2.37, 5.79, 31.68], [2.09, 8.32, 30.7], [-0.15, 6.19, 30.69], [0.99, 3.15, 29.83], [1.86, 6.33, 28.78], [3.86, 4.39, 29.11], [-1.04, 5.2, 27.89], [1.98, 4.19, 27.06], [3.99, 6.23, 27.04], [0.92, 7.29, 26.07], [1.94, 2.17, 25.15], [-0.05, 4.18, 25.14], [2.95, 5.22, 24.21], [1.98, 8.26, 23.39], [-0.03, 6.26, 23.39], [0.93, 3.23, 22.23], [2.01, 6.17, 21.57], [4.01, 4.25, 21.35], [6.41, 1.75, 31.68], [6.13, 4.27, 30.7], [3.89, 2.15, 30.69], [0.99, 11.24, 29.83], [5.9, 2.28, 28.78], [7.9, 0.34, 29.11], [3.0, 1.16, 27.89], [6.02, 0.15, 27.06], [-0.05, 2.19, 27.04], [4.96, 3.23, 26.06], [1.96, 10.3, 25.16], [4.01, 0.17, 25.13], [7.0, 1.16, 24.22], [5.91, 4.27, 23.4], [3.96, 2.23, 23.32], [0.86, 11.31, 22.18], [6.1, 2.25, 21.63], [7.93, 0.07, 21.49], [-1.67, 9.84, 31.68], [2.09, 0.23, 30.7], [3.89, 10.24, 30.69], [5.04, 7.2, 29.83], [-2.18, 10.37, 28.78], [-0.18, 8.43, 29.11], [3.0, 9.25, 27.89], [-2.06, 8.24, 27.06], [-0.05, 10.28, 27.04], [-3.14, 11.36, 26.08], [-2.05, 6.26, 25.22], [4.01, 8.25, 25.19], [-1.08, 9.39, 24.29], [1.98, 0.15, 23.29], [4.01, 10.29, 23.39], [5.08, 7.3, 22.43], [-2.1, 10.26, 21.39], [-0.08, 8.36, 21.63]], "relaxed_positions_A": [[-0.0, 0.56, 6.81], [2.02, 2.15, 6.72], [-0.0, 5.04, 7.18], [-0.0, 2.74, 8.23], [0.0, 0.36, 9.26], [2.02, 3.19, 9.78], [0.0, 4.87, 9.95], [2.02, 5.28, 11.58], [2.02, 0.92, 11.7], [0.0, 3.71, 12.33], [0.0, 1.36, 13.27], [2.02, 5.09, 14.21], [2.02, 1.81, 14.84], [0.0, 3.52, 14.96], [2.03, 3.93, 16.62], [-0.03, 5.6, 16.68], [0.02, 2.35, 17.27], [-3.97, 12.09, 18.25], [2.07, 3.77, 19.31], [2.1, 0.5, 20.01], [0.04, 2.13, 19.76], [-2.02, 6.63, 6.81], [-0.0, 8.22, 6.72], [-2.02, 11.11, 7.18], [-2.02, 8.8, 8.23], [-2.02, 6.43, 9.26], [-0.0, 9.26, 9.78], [-2.02, 10.94, 9.95], [0.0, 11.34, 11.58], [0.0, 6.98, 11.7], [-2.02, 9.78, 12.33], [-2.02, 7.43, 13.27], [0.0, 11.15, 14.21], [0.0, 7.88, 14.84], [-2.02, 9.58, 14.96], [0.0, 10.01, 16.63], [-2.0, 11.68, 16.74], [-2.05, 8.46, 17.3], [6.04, 6.07, 18.22], [-0.06, 9.8, 19.31], [-0.09, 6.35, 19.82], [-2.08, 8.14, 19.79], [4.04, 0.56, 6.81], [6.06, 2.15, 6.72], [4.04, 5.04, 7.18], [4.04, 2.74, 8.23], [4.04, 0.36, 9.26], [6.06, 3.19, 9.78], [4.04, 4.87, 9.95], [6.06, 5.28, 11.58], [6.06, 0.92, 11.7], [4.04, 3.71, 12.33], [4.04, 1.36, 13.27], [6.06, 5.09, 14.21], [6.06, 1.81, 14.84], [4.04, 3.52, 14.96], [6.05, 3.93, 16.63], [4.02, 5.6, 16.68], [4.05, 2.36, 17.34], [-0.02, 12.13, 18.31], [6.12, 3.83, 19.39], [6.1, 0.5, 19.58], [4.05, 2.13, 19.86], [2.02, 6.63, 6.81], [4.04, 8.22, 6.72], [2.02, 11.11, 7.18], [2.02, 8.8, 8.23], [2.02, 6.43, 9.26], [4.04, 9.26, 9.78], [2.02, 10.94, 9.95], [4.04, 11.34, 11.58], [4.04, 6.98, 11.7], [2.02, 9.78, 12.33], [2.02, 7.43, 13.27], [4.04, 11.15, 14.21], [4.04, 7.88, 14.84], [2.02, 9.58, 14.96], [4.04, 9.99, 16.64], [2.04, 11.66, 16.68], [2.02, 8.45, 17.34], [1.95, 6.07, 18.2], [3.96, 9.84, 19.57], [3.96, 6.48, 19.65], [1.97, 8.23, 19.85], [2.4, 5.74, 31.66], [2.12, 8.27, 30.68], [-0.11, 6.14, 30.67], [1.03, 3.1, 29.81], [1.9, 6.27, 28.77], [3.9, 4.34, 29.1], [-1.0, 5.15, 27.87], [2.02, 4.14, 27.05], [4.03, 6.18, 27.03], [0.93, 7.27, 26.04], [1.98, 2.13, 25.16], [-0.03, 4.15, 25.15], [2.97, 5.19, 24.18], [2.02, 8.2, 23.35], [-0.02, 6.21, 23.37], [0.94, 3.19, 22.27], [1.99, 6.12, 21.5], [4.06, 4.22, 21.39], [6.44, 1.7, 31.66], [6.16, 4.22, 30.68], [3.93, 2.1, 30.67], [1.03, 11.19, 29.81], [5.94, 2.23, 28.77], [7.94, 0.29, 29.1], [3.04, 1.1, 27.87], [6.06, 0.1, 27.05], [-0.01, 2.13, 27.03], [4.96, 3.22, 26.05], [1.98, 10.24, 25.15], [4.04, 0.14, 25.13], [7.02, 1.12, 24.22], [5.96, 4.22, 23.39], [3.98, 2.2, 23.31], [0.94, 11.2, 22.23], [6.1, 2.2, 21.64], [7.96, 0.05, 21.5], [-1.64, 9.79, 31.66], [2.12, 0.18, 30.68], [3.93, 10.19, 30.67], [5.07, 7.14, 29.81], [-2.14, 10.32, 28.77], [-0.14, 8.38, 29.1], [3.04, 9.19, 27.87], [-2.02, 8.19, 27.05], [-0.01, 10.22, 27.03], [-3.13, 11.35, 26.08], [-2.01, 6.21, 25.22], [4.04, 8.22, 25.19], [-1.09, 9.37, 24.28], [2.01, 0.14, 23.27], [4.05, 10.26, 23.39], [5.09, 7.25, 22.43], [-2.06, 10.22, 21.41], [-0.07, 8.31, 21.65]], "largest_force_eV_per_A": 0.029}, "run_times": ["structure search with the learned potential PET-MAD and D3 (138 atoms): 342 s on 16 vCPUs (AMD EPYC).", "r²SCAN+rVV10 relaxation of a slab in our DFT code, 7 runs (54 to 138 atoms): 80 to 523 s each on 16 vCPUs (Intel Xeon).", "r²SCAN+rVV10 single point of a slab in our DFT code, 3 runs (138 atoms): 179 to 301 s each on 60 vCPUs (AMD EPYC).", "r²SCAN+rVV10 single point of a slab in our DFT code, 4 runs (54 to 84 atoms): 74 to 231 s each on 16 vCPUs (AMD EPYC, Intel Xeon)."]}